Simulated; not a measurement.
{"formula": "MgZrF6", "space_group": "Fm-3m", "property": "surface energy and band edges", "of": {"face": "(1 0 0)", "termination": "half a plane of F, with MgZrF4 at 2.01 Å beneath it as cut"}, "method": {"name": "r²SCAN on a slab, with HSE06 for the band edges that are marked so", "program": "dft", "known_error": "In our tests on ten faces, ionisation energies were on average 0.4 eV off in HSE06 and 0.8 in r²SCAN, and up to 1.1 and 1.7 too low (MgO), and seven faces' affinities 0.3 and 0.4 eV off on average, and up to 0.9 and 1.2; the surface energy is untested."}, "notes": ["The band edges are the crystal's own, and leave out the face's states in the gap.", "The cut leaves half of one plane on each side, and a face that ends in a whole plane can have very different values.", "The cut breaks 6.3 Mg–F (1.98 Å) bonds per nm², for the two new faces together.", "The slab is bare and stoichiometric. A learned potential (PET-OMat) chose its cut and starting positions, from which r²SCAN relaxed it, with its middle held. A reconstruction may have been missed.", "The remaining notes are on the crystal's structure and ground state.", "The gap of a halide in r²SCAN is typically 25 to 35% too narrow, by our tests."], "caution": "Some of these results are doubtful; see the notes after them.", "values": {"surface_energy_J_per_m2": 0.41, "ionisation_energy_eV": 10.69, "electron_affinity_eV": 3.1, "ionisation_energy_hse06_eV": 11.87, "electron_affinity_hse06_eV": 2.72, "gap_at_face_eV": 7.34, "filled_surface_states_above_valence_top_eV": 0.26, "tensile_surface_stress_averaged_over_directions_N_per_m": 0.9, "outer_atoms_move_out_from_slab_middle_A": {"F": 0.04}}, "structure": {"cell": {"a": 7.981}, "sites": [["Mg", "4a", 0, 0, 0], ["Zr", "4b", 0.5, 0.5, 0.5], ["F", "24e", 0.2479, 0, 0]], "relaxed_in": "r²SCAN", "starting_structure": "a calculated one from the Materials Project", "slab": {"atoms": 40, "thickness_A": 20.0, "surface_cell": {"a": 5.64, "b": 5.64, "gamma": 90.0}}}, "ground_state": {"method": "r²SCAN", "program": "dft", "energy_above_hull_meV_per_atom": 0, "magnetic_order": "none"}, "notes_on_the_results": {"notes": ["The gap is wider than any in our tests, so the band edges may be off by more than in those."]}, "run_times": {"this_property": ["The learned potential PET-OMat, first guess at the structure, which DFT may not use (8 atoms): 12 s on 4 vCPUs (AMD EPYC).", "The learned potential PET-OMat, screening and relaxations of candidate slabs, 2 runs (at most 128 atoms): 2.4 min (1 face) and 14 min (8 faces) on 16 vCPUs (AMD EPYC).", "r²SCAN relaxation in a fixed cell (24 atoms, 9 k-points, cell with vacuum, 5 steps): 20 s on 4 vCPUs (Intel Xeon Platinum 8259CL).", "r²SCAN single point, 2 runs: 8 s (24 atoms, 16 k-points, cell with vacuum) and 9 s (8 atoms, 112 k-points) on 4 vCPUs.", "r²SCAN relaxation in a fixed cell, 2 runs (9 k-points, cell with vacuum): 12 s (40 atoms, 5 steps) and 77 s (48 atoms, 15 steps) on 16 vCPUs (AMD EPYC).", "r²SCAN single point, 3 runs: from 10 s (24 atoms, 9 k-points, cell with vacuum) to 23 s (40 atoms, 16 k-points, cell with vacuum) on 4 vCPUs (AMD EPYC), summing to 43 s.", "r²SCAN single point (48 atoms, 9 k-points, cell with vacuum): 18 s on 16 vCPUs (AMD EPYC).", "r²SCAN single point with band energies (40 atoms, 16 k-points, bands at 17 k-points, cell with vacuum): 20 s on 16 vCPUs (AMD EPYC).", "r²SCAN single point with band energies (8 atoms, 4×4×4 k-mesh, bands at 1 k-point): 4 s on 4 vCPUs (AMD EPYC).", "HSE06 single point (8 atoms, 4×4×4 k-mesh): 6 s on 16 vCPUs (AMD EPYC).", "HSE06 single point (24 atoms, 9 k-points, cell with vacuum): 16 s on 16 vCPUs (AMD EPYC).", "Together these used 5.1 vCPU-hours.", "These runs were for 2 cuts of its faces together."]}}